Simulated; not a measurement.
{"fragment": "Al(CH3)", "formula": "AlCH3", "face": "Ni₂Al₃(10-11)", "about": "Part of a network of reactions for the thermal atomic layer deposition of Ni2Al3 on itself. The slab was cut from the crystal at rev-vdW-DF2's lattice (a = 4.023, c = 4.895 Å), and is 8.5 Å thick, with its lowest 56% of atoms held and Al outermost. In rev-vdW-DF2 it had the lowest surface energy of 27 endings of 9 low-index faces that aren't polar, each in its smallest cell, at chemical potentials midway between those of the film's equilibria with its two neighbouring solids. In rev-vdW-DF2's tests of this slab with Cl, CO and an adatom, a finer k-mesh than the energies' moved an energy of adsorption by up to 0.01 eV (0.9%), a wider cell (where the site was the same) by 0.01 eV (0.9%), and more held layers by 0.04 eV (2.9%), where the percentages are of those energies' mean size.", "method": "Plane-wave PAW DFT. rev-vdW-DF2 made the structures and vibrations, from starts that learned potentials proposed, and r²SCAN+rVV10, optB88-vdW and RPBE are single points on those structures. optB88-vdW is close kin to rev-vdW-DF2, so their agreement shows little, and RPBE has no dispersion, so it binds large fragments too weakly. A star marks what is adsorbed. Each fragment is alone in its cell on a clean face, where a film that grows is crowded and rough. Energies are electronic, with no zero-point energy unless they say so. The slab is Al60Ni30, with its lowest 50 atoms held, in a cell of 1.21 nm² by 25 Å, with a dipole correction. Its k-mesh is 2×2 shifted for structures and 3×3 for energies, which are extrapolated from a Gaussian smearing of 0.2 eV. Each energy had a search for lower electronic states. rev-vdW-DF2's also tested for a magnet, and the other methods have spin only where it found one. Free molecules and solids were relaxed in rev-vdW-DF2 too, in cells and meshes of their own, and each method has one cutoff for them and the slab. Atoms count as bonded within 1.22 times the sum of their covalent radii plus 0.1 Å, and hollows of different stacking aren't told apart. Wavenumbers are with the slab held still, so by the reduced mass the stretch of a bond to one of its atoms is too low, by up to about half where that atom is much the lighter.", "search": "The learned potential PET-MAD relaxed 40 starts, which were made by docking it at random sites. It then tried 16 changes to the lowest. Another learned potential relaxed 96 more starts. DFT relaxed 2 of the proposed structures.", "known_errors": ["Against 9 binding energies of H, O and small molecules on Ru, Rh and Ir, derived from measurements, the mean absolute error was 0.33 eV (29% of the mean size) in rev-vdW-DF2, 0.49 (43%) in r²SCAN+rVV10, 0.33 (29%) in optB88-vdW and 0.29 (25%) in RPBE. In rev-vdW-DF2, all of them were too strong. RPBE's error is mostly that of NH₃ and two alkanes, which it binds too weakly or not at all. In rev-vdW-DF2, 7 differences between them of over 0.2 eV (0.61 on average) were 25% off, and 100% had the right sign. So rev-vdW-DF2 missed our pass mark (0.2 eV and 25%, with differences under 50% off and 85% right in sign). Trends between faces are barely tested. No measured case had a halogen, a precursor or a large ligand, or was on Mo or a compound.", "In all 26 whole reactions that were checked against tabulated enthalpies (of metal halides, carbonyls and RuO₄), all four methods put the way from the gaseous precursor to the film too far uphill, by a mean 1.6 to 1.9 eV a molecule (47% to 57% of the mean size). Their spread doesn't show this error, and how it's shared among the steps is unknown.", "A random 75 early fragments were searched again, about three times as hard and from another seed. In rev-vdW-DF2 that found a state over 0.1 eV lower (3% of a mean formation energy) in 6 of them, by at most 0.8 eV. The larger ones among them had had about 50 to 65 starts on PET-MAD, where later ones have 112."], "formation_energy_eV": {"reaction": "Al(solid) + CH4(g) → Al(CH3)* + 0.5 H2(g)", "rev-vdW-DF2": -0.04, "r²SCAN+rVV10": -0.01, "optB88-vdW": -0.17, "RPBE": 0.11, "range": "0.28 eV, of values near zero (0.16 eV without RPBE)", "signs": "differ, but only by RPBE's"}, "in_rev-vdW-DF2": {"bonded": "Al to 4 Al", "bonds_to_the_slab_Å": {"Al1–Al(s)": [2.61, 2.63, 2.68, 2.68]}, "own_bonds_Å": {"Al1–C2": 1.98, "C2–H3": 1.1, "C2–H4": 1.1, "C2–H5": 1.1}, "bader_charge_e": 0.35, "bader_charges_e": {"Al1": 1.05, "C2": -0.7, "H3": 0.0, "H4": 0.0, "H5": 0.0}, "work_function_eV": {"clean": 3.87, "with_it": 4.08}, "largest_move_of_a_slab_atom_Å": 0.24, "wavenumbers_cm-1": "37 68 72 173 186 217 612 641 645 1157 1401 1402 2940 3020 3022", "structure_Å": "Al1 0.00 0.00 1.89; C2 0.04 0.07 3.87; H3 -0.24 1.07 4.23; H4 1.05 -0.15 4.24; H5 -0.65 -0.66 4.30; Al(s) 1.70 -1.02 0.09; Al(s) -1.70 1.01 0.09; Al(s) 1.00 1.67 0.11; Al(s) -0.98 -1.65 0.12"}, "run_times": ["a search for a fragment's poses with the learned potential PET-MAD (95 atoms): 262 s on 16 vCPUs (AMD EPYC).", "relaxations with a learned potential, and not DFT (95 atoms): 10 s on one shared H100.", "rev-vdW-DF2 relaxation of a slab, 3 runs (90 to 95 atoms): 31 to 113 s each on 16 vCPUs (AMD EPYC, Intel Xeon).", "rev-vdW-DF2 single point on a slab, with a search for lower electronic states, 3 runs (90 to 95 atoms): 43 to 650 s each on 16 vCPUs (AMD EPYC, Intel Xeon).", "r²SCAN+rVV10 single point on a slab, with a search for lower electronic states, 2 runs (90 to 95 atoms): 135 to 266 s each on 16 vCPUs (AMD EPYC, Intel Xeon).", "optB88-vdW single point on a slab, with a search for lower electronic states, 2 runs (90 to 95 atoms): 32 to 50 s each on 16 vCPUs (AMD EPYC).", "RPBE single point on a slab, with a search for lower electronic states, 2 runs (90 to 95 atoms): 42 to 45 s each on 16 vCPUs (AMD EPYC).", "rev-vdW-DF2 force constants of an adsorbate by finite differences in the DFT code (95 atoms): 404 s on 16 vCPUs (AMD EPYC)."]}